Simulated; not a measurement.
{"formula": "MgP6N12H4", "space_group": "Cmce", "property": "Raman spectrum", "method": {"name": "harmonic modes at Γ, from force constants, Born charges and Raman tensors by perturbation theory in r²SCAN, with Placzek's formula for a powder's areas at 532 nm and 300 K, off resonance", "program": "The DFT code, with our own scripts for the modes, their symmetries and their areas", "known_error": "In our tests on 40 insulators, half of 110 measured Raman lines were met within 1.4%, and nine in ten within 7%; the line of largest area was the one that is measured strongest in 8 of 10 crystals (whose spectra we took from memory), and no efficiency was set against a measured one."}, "notes": ["Strongest means of largest area. Widths aren't calculated, and a narrow line may stand taller.", "Only a few kinds of bond are examined in naming a mode's motion, so it may also stretch others.", "The remaining notes are on the crystal's structure and ground state.", "The gap in r²SCAN is typically 20 to 30% too narrow, by our tests."], "caution": "Some of these results are doubtful; see the notes after them.", "values": {"lines_allowed_by_symmetry": 66, "strongest_line_cm-1": 3382, "strongest_line_percent_of_area": 21, "strongest_line_efficiency_1e-9_per_cm_per_sr": 110, "total_efficiency_1e-9_per_cm_per_sr": 550, "lines": [{"frequency_cm-1": 64, "symmetry": "B1g", "area_percent_of_strongest": "<1", "kinetic_energy_and_motion": "P 51%, N 48%"}, {"frequency_cm-1": 67, "symmetry": "Ag", "area_percent_of_strongest": 2, "kinetic_energy_and_motion": "P 51%, N 47%"}, {"frequency_cm-1": 121, "symmetry": "B2g", "area_percent_of_strongest": 9, "kinetic_energy_and_motion": "P 54%, N 45%"}, {"frequency_cm-1": 127, "symmetry": "B3g", "area_percent_of_strongest": "<1", "kinetic_energy_and_motion": "P 55%, N 44%"}, {"frequency_cm-1": 135, "symmetry": "B3g", "area_percent_of_strongest": 8, "kinetic_energy_and_motion": "P 54%, N 46%"}, {"frequency_cm-1": 170, "symmetry": "Ag", "area_percent_of_strongest": 12, "kinetic_energy_and_motion": "P 53%, N 45%"}, {"frequency_cm-1": 201, "symmetry": "B1g", "area_percent_of_strongest": "<1", "kinetic_energy_and_motion": "N 53%, P 45%"}, {"frequency_cm-1": 212, "symmetry": "Ag", "area_percent_of_strongest": 10, "kinetic_energy_and_motion": "N 52%, P 45%"}, {"frequency_cm-1": 217, "symmetry": "B2g", "area_percent_of_strongest": 6, "kinetic_energy_and_motion": "N 98%"}, {"frequency_cm-1": 275, "symmetry": "B2g", "area_percent_of_strongest": "<1", "kinetic_energy_and_motion": "N 63%, P 31%"}, {"frequency_cm-1": 290, "symmetry": "B1g", "area_percent_of_strongest": "<1", "kinetic_energy_and_motion": "N 90%; shifts NH groups"}, {"frequency_cm-1": 307, "symmetry": "B3g", "area_percent_of_strongest": "<1", "kinetic_energy_and_motion": "N 79%; shifts NH groups"}, {"frequency_cm-1": 355, "symmetry": "Ag", "area_percent_of_strongest": 26, "kinetic_energy_and_motion": "N 87%"}, {"frequency_cm-1": 361, "symmetry": "B3g", "area_percent_of_strongest": 1, "kinetic_energy_and_motion": "N 63%, P 30%"}, {"frequency_cm-1": 371, "symmetry": "B1g", "area_percent_of_strongest": 6, "kinetic_energy_and_motion": "N 73%, P 24%; shifts NH groups"}, {"frequency_cm-1": 378, "symmetry": "B2g", "area_percent_of_strongest": "<1", "kinetic_energy_and_motion": "N 49%, P 46%"}, {"frequency_cm-1": 397, "symmetry": "B2g", "area_percent_of_strongest": 9, "kinetic_energy_and_motion": "P 49%, N 48%"}, {"frequency_cm-1": 402, "symmetry": "Ag", "area_percent_of_strongest": 5, "kinetic_energy_and_motion": "N 53%, H 31%, P 16%"}, {"frequency_cm-1": 422, "symmetry": "B3g", "area_percent_of_strongest": 4, "kinetic_energy_and_motion": "H 51%, N 36%; turns NH groups"}, {"frequency_cm-1": 426, "symmetry": "B1g", "area_percent_of_strongest": "<1", "kinetic_energy_and_motion": "P 60%, N 39%"}, {"frequency_cm-1": 459, "symmetry": "Ag", "area_percent_of_strongest": 1, "kinetic_energy_and_motion": "H 57%, N 32%; turns NH groups"}, {"frequency_cm-1": 462, "symmetry": "B3g", "area_percent_of_strongest": "<1", "kinetic_energy_and_motion": "N 67%, H 26%"}, {"frequency_cm-1": 465, "symmetry": "B1g", "area_percent_of_strongest": "<1", "kinetic_energy_and_motion": "N 84%"}, {"frequency_cm-1": 468, "symmetry": "B2g", "area_percent_of_strongest": 2, "kinetic_energy_and_motion": "N 85%"}, {"frequency_cm-1": 484, "symmetry": "Ag", "area_percent_of_strongest": 20, "kinetic_energy_and_motion": "N 87%"}, {"frequency_cm-1": 503, "symmetry": "B3g", "area_percent_of_strongest": "<1", "kinetic_energy_and_motion": "N 86%"}, {"frequency_cm-1": 518, "symmetry": "Ag", "area_percent_of_strongest": 72, "kinetic_energy_and_motion": "N 70%, P 26%"}, {"frequency_cm-1": 569, "symmetry": "B3g", "area_percent_of_strongest": "<1", "kinetic_energy_and_motion": "N 54%, P 45%"}, {"frequency_cm-1": 578, "symmetry": "Ag", "area_percent_of_strongest": 26, "kinetic_energy_and_motion": "N 54%, P 43%"}, {"frequency_cm-1": 591, "symmetry": "B1g", "area_percent_of_strongest": 4, "kinetic_energy_and_motion": "P 53%, N 37%"}, {"frequency_cm-1": 595, "symmetry": "B2g", "area_percent_of_strongest": "<1", "kinetic_energy_and_motion": "P 54%, N 40%"}, {"frequency_cm-1": 620, "symmetry": "B3g", "area_percent_of_strongest": "<1", "kinetic_energy_and_motion": "P 53%, N 45%"}, {"frequency_cm-1": 673, "symmetry": "Ag", "area_percent_of_strongest": 2, "kinetic_energy_and_motion": "P 51%, N 49%"}, {"frequency_cm-1": 690, "symmetry": "B1g", "area_percent_of_strongest": "<1", "kinetic_energy_and_motion": "H 69%, N 21%; turns NH groups"}, {"frequency_cm-1": 707, "symmetry": "B2g", "area_percent_of_strongest": "<1", "kinetic_energy_and_motion": "H 62%, N 24%; turns NH groups"}, {"frequency_cm-1": 735, "symmetry": "B3g", "area_percent_of_strongest": "<1", "kinetic_energy_and_motion": "N 88%"}, {"frequency_cm-1": 743, "symmetry": "Ag", "area_percent_of_strongest": 61, "kinetic_energy_and_motion": "N 89%; shifts NH groups"}, {"frequency_cm-1": 778, "symmetry": "B1g", "area_percent_of_strongest": 2, "kinetic_energy_and_motion": "N 54%, P 34%; stretches P–N"}, {"frequency_cm-1": 778, "symmetry": "B2g", "area_percent_of_strongest": 2, "kinetic_energy_and_motion": "N 47%, P 31%, H 23%"}, {"frequency_cm-1": 833, "symmetry": "B3g", "area_percent_of_strongest": 2, "kinetic_energy_and_motion": "P 55%, N 44%; stretches P–N"}, {"frequency_cm-1": 850, "symmetry": "B3g", "area_percent_of_strongest": "<1", "kinetic_energy_and_motion": "N 58%, P 41%; stretches P–N"}, {"frequency_cm-1": 853, "symmetry": "B1g", "area_percent_of_strongest": "<1", "kinetic_energy_and_motion": "P 58%, N 42%; stretches P–N"}, {"frequency_cm-1": 854, "symmetry": "B2g", "area_percent_of_strongest": "<1", "kinetic_energy_and_motion": "P 58%, N 41%; stretches P–N"}, {"frequency_cm-1": 860, "symmetry": "Ag", "area_percent_of_strongest": 20, "kinetic_energy_and_motion": "P 54%, N 45%; stretches P–N"}, {"frequency_cm-1": 887, "symmetry": "B3g", "area_percent_of_strongest": "<1", "kinetic_energy_and_motion": "P 53%, N 43%; stretches P–N"}, {"frequency_cm-1": 889, "symmetry": "Ag", "area_percent_of_strongest": 8, "kinetic_energy_and_motion": "P 51%, N 46%; stretches P–N"}, {"frequency_cm-1": 912, "symmetry": "B1g", "area_percent_of_strongest": "<1", "kinetic_energy_and_motion": "N 63%, P 25%; shifts NH groups"}, {"frequency_cm-1": 915, "symmetry": "B2g", "area_percent_of_strongest": "<1", "kinetic_energy_and_motion": "N 64%, P 25%; shifts NH groups"}, {"frequency_cm-1": 1018, "symmetry": "B3g", "area_percent_of_strongest": "<1", "kinetic_energy_and_motion": "N 53%, P 26%, H 22%; shifts NH groups"}, {"frequency_cm-1": 1031, "symmetry": "Ag", "area_percent_of_strongest": 3, "kinetic_energy_and_motion": "N 53%, P 27%, H 20%; shifts NH groups"}, {"frequency_cm-1": 1057, "symmetry": "Ag", "area_percent_of_strongest": "<1", "kinetic_energy_and_motion": "N 80%, P 19%; stretches P–N"}, {"frequency_cm-1": 1057, "symmetry": "B3g", "area_percent_of_strongest": "<1", "kinetic_energy_and_motion": "N 81%, P 19%; stretches P–N"}, {"frequency_cm-1": 1076, "symmetry": "B1g", "area_percent_of_strongest": "<1", "kinetic_energy_and_motion": "N 79%, P 21%; stretches P–N"}, {"frequency_cm-1": 1076, "symmetry": "B2g", "area_percent_of_strongest": "<1", "kinetic_energy_and_motion": "N 79%, P 21%; stretches P–N"}, {"frequency_cm-1": 1110, "symmetry": "B1g", "area_percent_of_strongest": "<1", "kinetic_energy_and_motion": "N 94%; stretches P–N"}, {"frequency_cm-1": 1110, "symmetry": "B2g", "area_percent_of_strongest": "<1", "kinetic_energy_and_motion": "N 94%; stretches P–N"}, {"frequency_cm-1": 1138, "symmetry": "Ag", "area_percent_of_strongest": "<1", "kinetic_energy_and_motion": "N 81%, P 18%; stretches P–N"}, {"frequency_cm-1": 1250, "symmetry": "B3g", "area_percent_of_strongest": 2, "kinetic_energy_and_motion": "N 76%; stretches P–N"}, {"frequency_cm-1": 1304, "symmetry": "B1g", "area_percent_of_strongest": "<1", "kinetic_energy_and_motion": "H 83%, N 17%; turns NH groups"}, {"frequency_cm-1": 1326, "symmetry": "B2g", "area_percent_of_strongest": 1, "kinetic_energy_and_motion": "H 83%, N 16%; turns NH groups"}, {"frequency_cm-1": 1380, "symmetry": "Ag", "area_percent_of_strongest": 1, "kinetic_energy_and_motion": "H 75%, N 21%; turns NH groups"}, {"frequency_cm-1": 1393, "symmetry": "B3g", "area_percent_of_strongest": 2, "kinetic_energy_and_motion": "H 60%, N 30%; turns NH groups"}, {"frequency_cm-1": 3372, "symmetry": "B1g", "area_percent_of_strongest": 5, "kinetic_energy_and_motion": "H 93%; stretches N–H"}, {"frequency_cm-1": 3373, "symmetry": "B2g", "area_percent_of_strongest": 30, "kinetic_energy_and_motion": "H 93%; stretches N–H"}, {"frequency_cm-1": 3382, "symmetry": "Ag", "area_percent_of_strongest": 100, "kinetic_energy_and_motion": "H 93%; stretches N–H"}, {"frequency_cm-1": 3389, "symmetry": "B3g", "area_percent_of_strongest": "<1", "kinetic_energy_and_motion": "H 93%; stretches N–H"}], "optical_modes_by_where_symmetry_allows_them": {"Raman": "18Ag + 15B1g + 15B2g + 18B3g", "infrared": "19B1u + 19B2u + 15B3u", "neither Raman nor infrared": "16Au"}, "mean_electronic_permittivity": 3.81}, "structure": {"cell": {"a": 8.441, "b": 4.838, "c": 21.483}, "sites": [["Mg", "4a", 0, 0, 0], ["P", "8f", 0, 0.0965, 0.2889], ["P", "16g", 0.1646, 0.0041, 0.413], ["N", "8f", 0, 0.0772, 0.774], ["N", "8f", 0, 0.13, 0.4377], ["N", "16g", 0.1525, 0.0212, 0.3343], ["N", "16g", 0.1844, 0.1844, 0.0658], ["H", "16g", 0.2398, 0.0154, 0.1872]], "relaxed_in": "r²SCAN", "starting_structure": "a calculated one from the Materials Project"}, "ground_state": {"method": "r²SCAN", "program": "dft", "energy_above_hull_meV_per_atom": 0, "magnetic_order": "none"}, "notes_on_the_results": {"notes": ["The line at 518 cm⁻¹ is 72% as strong as the strongest, so the calculation's error could make them change places.", "In the vibration at 3382 cm⁻¹, with the largest move of an atom taken as 0.1 Å, the first-order changes of length include +0.11 Å for N–H (1.02 Å long).", "For the three strongest lines, the sites with at least 15% of the kinetic energy are: H (93%) in the Ag line at 3382 cm⁻¹; N1 (32%), P1 (21%), N2 (16%) and N4 (15%) in the Ag line at 518 cm⁻¹; N3 (53%) and N2 (32%) in the Ag line at 743 cm⁻¹. An element's sites are numbered in the structure's order.", "A separate calculation of its harmonic spectrum, by frozen waves, found no imaginary mode at its own wavevectors."]}, "run_times": {"this_property": ["r²SCAN DFPT Γ-point phonons, permittivity and Born charges with their ground state (46 atoms, 24 k-points, further k-points of its own for the field's response): 2.6 min on 16 vCPUs (Intel Xeon).", "r²SCAN DFPT Raman tensors and χ⁽²⁾ with their ground state (46 atoms, 16 k-points, further k-points of its own for the field's response): 3.4 min on 16 vCPUs (Intel Xeon).", "Together these used 96 vCPU-minutes."]}}